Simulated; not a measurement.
{"formula": "La2MgZn3Ga4", "space_group": "P-4m2", "property": "plasma frequency and Fermi velocity", "method": {"name": "r²SCAN", "program": "The DFT code and BoltzTraP2 26.3.1", "known_error": "In our tests on 28 metals, its plasma frequencies missed the measured ones by 13% in the median and were mostly too high, most of all in the magnets Fe and FeSn, at 1.7 and 2.6 times the measured."}, "notes": ["BoltzTraP2 interpolated the bands from 252 irreducible k-points. The sums over the Fermi surface are at 300 K, without spin–orbit coupling. The plasma frequency is Drude's, unscreened. All electrons are taken to have one mean free path λ, which isn't calculated. Correlations that make electrons heavier are left out."], "structure": {"cell": {"a": 4.324, "c": 10.842}, "sites": [["La", "2g", 0, 0.5, 0.2605], ["Mg", "1a", 0, 0, 0], ["Zn", "1b", 0.5, 0.5, 0], ["Zn", "2g", 0, 0.5, 0.6291], ["Ga", "1c", 0.5, 0.5, 0.5], ["Ga", "1d", 0, 0, 0.5], ["Ga", "2g", 0, 0.5, 0.8568]], "relaxed_in": "r²SCAN", "starting_structure": "a calculated one from the Alexandria database"}, "values": {"plasma_frequency_eV": 4.28, "rms_fermi_velocity_1e5_m_per_s": 6.92, "resistivity_times_mean_free_path_1e-16_ohm_m2": 19.5, "lowest_plasma_frequency_eV": 3.73, "highest_plasma_frequency_eV": 4.53, "resistivity_times_mean_free_path_along_best_axis_1e-16_ohm_m2": 17.8, "resistivity_times_mean_free_path_along_worst_axis_1e-16_ohm_m2": 24.3}, "ground_state": {"method": "r²SCAN", "program": "dft", "energy_above_hull_meV_per_atom": 23, "magnetic_order": "none"}, "notes_on_the_results": {"notes": ["The plasma frequency is 4.53 eV in the ab plane and 3.73 along c, with a root mean square of 4.28. On their own k-mesh, these sums have 0.30 states per eV and atom at the Fermi level.", "The resistivity times λ is 17.8 × 10⁻¹⁶ Ω m² in the ab plane and 24.3 along c, with a harmonic mean of 19.5."]}, "run_times": {"this_property": ["r²SCAN single point with band energies (10 atoms, 256 k-points, bands at 50 k-points): 22 s on 4 vCPUs (AMD EPYC).", "r²SCAN single point with band energies, 4 runs (10 atoms, 256 k-points): from 14 s (bands at 105 k-points) to 37 s (bands at 320 k-points) on 16 vCPUs (AMD EPYC), summing to 94 s.", "BoltzTraP2, band interpolation and Boltzmann transport, 3 runs (10 atoms, 4 bands): from 4 s (50 irreducible k-points) to 7 s (252 irreducible k-points) on 4 vCPUs (AMD EPYC), summing to 16 s.", "Together these used 28 vCPU-minutes."]}}